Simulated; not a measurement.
{"material": "Nb₃Pb on 4H-SiC(0001)", "family": "contacts to silicon carbide", "design": {"semiconductor": "4H-SiC", "face": "(0001)", "contact": "Nb3Pb"}, "name": "Nb₃Pb on 4H-SiC(0001)", "semiconductor": "4H-SiC", "semiconductor_face": "(0001)", "contact": "Nb3Pb", "contact_structure": "relaxed from COD 1523834", "contact_space_group": "Pm-3n", "spin": "none, so any magnetic order is left out", "terminating_element": null, "segregated_element": null, "method": "Periodic cells of alternating semiconductor and contact, each with two interfaces and its own orientation of the contact, which takes the strain. The learned potential PET-MAD chose each cell's endings and arrangement. Our DFT code then relaxed all but the semiconductor's middle in r²SCAN (PAW, 480 eV). A barrier joins r²SCAN's Fermi level to the bulk's HSE06 band edges through the electrostatic potential in that middle, with spin–orbit coupling in the valence edge. It is the named face's, and the interface energy is the mean of that face's and the opposite one's. The interface energy is against the bulk semiconductor and the strained contact, whose strain energy is the learned potential's, at the chemical potentials given, which are in the middle of any range that is left free, and against the pure element for any added atoms. That with no reservoir has each cell at the potentials that favour it least, of those that the two crystals allow. A relaxation has settled once its forces are under 0.12 eV/Å and the next step promises under 0.03 eV, or once they are under 0.35 eV/Å and two steps have gained under 0.03 eV.", "check_against_measurements": {"summary": "This method failed its comparison with measurements on such contacts. Against 8 published barriers of cleanly laid or reacted contacts on bare 6H-SiC, it was 0.39 eV off (root mean square), and 0.18 eV too high on average. Seven more, on oxygen-covered 3C-SiC, were 0.71 eV too low. Over all 15, the difference between two contacts was 0.51 eV off, which is worse than the 0.41 eV of predicting none, and had the right sign in only 12 of 23 pairs that differ by 0.2 eV or more. Most compounds, and interface energies, are unchecked. The calculated gaps are 0.11 to 0.14 eV under the measured ones in Hara's thesis (Kyoto University). So these values are this method's, and aren't known to be a real contact's.", "properties": {}}, "notes": ["with one cell, the barrier is that of the arrangement found, and another search could give a different one", "on this polar face the barrier is rough, as the potential's slope in the semiconductor's middle is followed in a straight line to the face", "every interface is clean and at 0 K; the search lets the outer 3 to 4 Å of each crystal mix, which for a reactive metal can take up most or all of the contact, as that may be only 11 Å thick", "the search is short and can miss the lowest arrangement, and the barriers have no image lowering or band bending", "the k-mesh is shifted to leave out the zone's centre, so states at a band's very edge aren't sampled; a negative barrier means that the Fermi level lies in the band, and its size is rough", "VASP supplied the band edges' small steps from the k-mesh to the true extrema, and the spin–orbit shift", "the search could add or remove outer atoms, so the element that meets the contact needn't be the one that usually ends this face"], "electron_barrier_eV": 0.86, "hole_barrier_eV": 2.28, "hse06_band_gap_eV": 3.14, "interface_energy_J_per_m2": 1.48, "interface_energy_with_no_reservoir_J_per_m2": 1.53, "values_are": "means over the cells", "cells_without_a_result": 0, "barrier_standard_error_eV": 0.27, "barrier_standard_error_is": "from the 0.27 eV by which such a contact's cells usually scatter", "chemical_potentials_against_the_elements_eV": {"Si": -0.36, "C": -0.36, "Nb": 0.03, "Pb": 0.03}, "cells": [{"contact_face": "(210)", "contact_strains_percent": [2.8, -0.4], "area_angstrom2": 65.5, "formula": "C72Nb36Pb11Si73", "electron_barrier_eV": 0.86, "hole_barrier_eV": 2.28, "interface_energy_J_per_m2": 1.48, "rough_electron_barrier_at_the_opposite_face_eV": 1.54, "k_mesh": [6, 2, 1], "largest_force_eV_per_angstrom": 0.07, "relaxation_settled": true, "thickest_mixed_layer_angstrom": 0.0, "contact_atoms": 47, "contact_atoms_over_3.6_angstrom_from_the_semiconductors": 30, "structure_from_the_learned_potential": {"lattice_angstrom": [[0.0, 5.327, 0.0], [-12.303, 0.0, 0.0], [3.791, -0.662, 36.926]], "species": ["Nb", "Nb", "Nb", "Pb", "Nb", "Nb", "Pb", "Nb", "Pb", "Nb", "Nb", "Nb", "Nb", "Si", "Nb", "C", "C", "C", "C", "C", "C", "C", "C", "Si", "Si", "Si", "Si", "Si", "Si", "Si", "Si", "C", "C", "C", "C", "C", "C", "C", "C", "Si", "Si", "Si", "Si", "Si", "Si", "Si", "Si", "C", "C", "C", "C", "C", "C", "C", "C", "Si", "Si", "Si", "Si", "Si", "Si", "Si", "Si", "C", "C", "C", "C", "C", "C", "C", "C", "Si", "Si", "Si", "Si", "Si", "Si", "Si", "Si", "C", "C", "C", "C", "C", "C", "C", "C", "Si", "Si", "Si", "Si", "Si", "Si", "Si", "Si", "C", "C", "C", "C", "C", "C", "C", "C", "Si", "Si", "Si", "Si", "Si", "Si", "Si", "Si", "C", "C", "C", "C", "C", "C", "C", "C", "Si", "Si", "Si", "Si", "Si", "Si", "Si", "Si", "C", "C", "C", "C", "C", "C", "C", "C", "Si", "Si", "Si", "Si", "Si", "Si", "Si", "Si", "C", "C", "C", "C", "C", "C", "C", "C", "Si", "Si", "Si", "Si", "Si", "Si", "Si", "Si", "Nb", "Nb", "Nb", "Nb", "Nb", "Nb", "Pb", "Pb", "Nb", "Pb", "Nb", "Nb", "Nb", "Nb", "Nb", "Pb", "Nb", "Nb", "Pb", "Nb", "Nb", "Nb", "Nb", "Pb", "Nb", "Nb", "Pb", "Nb", "Nb", "Nb", "Nb", "Pb", "Nb"], "cartesian_positions_angstrom": [[-6.23, 0.331, -14.946], [-2.864, 1.811, -14.86], [-2.956, 4.415, -14.841], [-9.209, 0.279, -14.868], [-12.213, 0.434, -14.722], [-7.895, 2.936, -14.424], [-0.468, 3.14, -13.499], [-5.494, 3.125, -13.074], [-4.416, 0.527, -12.773], [-10.279, 1.594, -12.421], [-10.258, 4.226, -12.389], [-7.471, 0.231, -12.37], [-1.443, 0.638, -12.148], [-7.952, 2.914, -11.963], [-2.991, 3.374, -12.0], [-12.283, 5.327, -10.483], [-10.743, 2.718, -10.449], [-4.613, 2.674, -10.463], [-1.578, 2.541, -10.415], [-3.012, 5.216, -10.412], [-9.225, 0.068, -10.483], [-6.21, 0.032, -10.382], [-7.69, 2.71, -10.157], [-12.281, 1.784, -9.837], [-4.673, 4.437, -9.814], [-1.477, 4.344, -9.781], [-6.124, 1.787, -9.771], [-3.107, 1.678, -9.776], [-10.768, 4.476, -9.772], [-9.244, 1.818, -9.712], [-7.698, 4.506, -9.694], [-12.298, 1.765, -7.916], [-4.615, 4.44, -7.902], [-1.518, 4.406, -7.889], [-3.09, 1.745, -7.886], [-6.136, 1.787, -7.859], [-10.763, 4.445, -7.884], [-9.245, 1.778, -7.836], [-7.704, 4.474, -7.818], [-1.532, 0.871, -7.273], [-3.082, 3.536, -7.273], [-12.292, 3.532, -7.252], [-10.774, 0.887, -7.236], [-6.15, 3.561, -7.239], [-4.622, 0.876, -7.236], [-7.684, 0.915, -7.217], [-9.231, 3.562, -7.224], [-12.298, 3.545, -5.357], [-1.535, 0.882, -5.37], [-9.232, 3.555, -5.338], [-10.77, 0.884, -5.347], [-6.149, 3.556, -5.344], [-7.689, 0.9, -5.331], [-3.075, 3.546, -5.369], [-4.612, 0.883, -5.344], [-10.768, 4.438, -4.719], [-12.305, 1.771, -4.726], [-7.688, 4.445, -4.722], [-9.23, 1.778, -4.719], [-4.61, 4.436, -4.725], [-6.148, 1.78, -4.719], [-1.538, 4.434, -4.735], [-3.073, 1.772, -4.732], [-10.765, 4.44, -2.836], [-12.303, 1.776, -2.836], [-7.69, 4.44, -2.836], [-9.227, 1.776, -2.836], [-4.614, 4.44, -2.836], [-6.152, 1.776, -2.836], [-1.538, 4.44, -2.836], [-3.076, 1.776, -2.836], [-9.227, 5.327, -2.205], [-10.765, 2.664, -2.205], [-6.152, 5.327, -2.205], [-7.69, 2.664, -2.205], [-3.076, 5.327, -2.205], [-4.614, 2.664, -2.205], [0.0, 0.0, -2.205], [-1.538, 2.664, -2.205], [-9.227, 5.327, -0.312], [-10.765, 2.664, -0.312], [-6.152, 5.327, -0.312], [-7.69, 2.664, -0.312], [-3.076, 5.327, -0.312], [-4.614, 2.664, -0.312], [0.0, 0.0, -0.312], [-1.538, 2.664, -0.312], [-10.765, 4.44, 0.312], [-12.303, 1.776, 0.312], [-7.69, 4.44, 0.312], [-9.227, 1.776, 0.312], [-4.614, 4.44, 0.312], [-6.152, 1.776, 0.312], [-1.538, 4.44, 0.312], [-3.076, 1.776, 0.312], [-10.765, 4.44, 2.199], [-12.303, 1.776, 2.199], [-7.69, 4.44, 2.199], [-9.227, 1.776, 2.199], [-4.614, 4.44, 2.199], [-6.152, 1.776, 2.199], [-1.538, 4.44, 2.199], [-3.076, 1.776, 2.199], [-12.303, 3.552, 2.83], [-1.538, 0.888, 2.83], [-9.227, 3.552, 2.83], [-10.765, 0.888, 2.83], [-6.152, 3.552, 2.83], [-7.69, 0.888, 2.83], [-3.076, 3.552, 2.83], [-4.614, 0.888, 2.83], [-12.301, 3.555, 4.728], [-1.536, 0.891, 4.727], [-9.223, 3.55, 4.734], [-10.762, 0.888, 4.732], [-6.152, 3.552, 4.734], [-7.689, 0.886, 4.734], [-3.078, 3.554, 4.727], [-4.615, 0.891, 4.729], [-10.76, 4.438, 5.346], [-12.3, 1.78, 5.34], [-7.688, 4.44, 5.356], [-9.225, 1.774, 5.352], [-4.616, 4.443, 5.345], [-6.153, 1.776, 5.351], [-1.54, 4.441, 5.338], [-3.076, 1.778, 5.341], [-1.543, 4.439, 7.232], [-12.298, 1.78, 7.237], [-3.077, 1.777, 7.236], [-4.618, 4.447, 7.243], [-10.756, 4.438, 7.246], [-6.155, 1.78, 7.251], [-9.224, 1.775, 7.259], [-7.688, 4.444, 7.265], [-12.303, 5.325, 7.839], [-1.54, 2.663, 7.853], [-10.761, 2.663, 7.868], [-3.08, 5.329, 7.859], [-4.613, 2.671, 7.86], [-7.689, 2.667, 7.883], [-9.229, 5.33, 7.885], [-6.147, 0.009, 7.883], [-0.001, 5.32, 9.721], [-4.612, 2.677, 9.753], [-1.542, 2.653, 9.753], [-3.088, 5.325, 9.764], [-10.757, 2.66, 9.787], [-7.691, 2.678, 9.795], [-6.146, 0.019, 9.797], [-9.234, 0.005, 9.812], [-12.299, 1.754, 10.346], [-1.535, 4.442, 10.341], [-10.792, 4.438, 10.387], [-3.102, 1.774, 10.374], [-6.126, 1.812, 10.396], [-7.676, 4.458, 10.397], [-4.614, 4.424, 10.409], [-9.224, 1.785, 10.433], [-1.543, 2.624, 12.275], [-6.093, 0.139, 12.372], [-3.062, 5.292, 12.363], [-7.567, 2.704, 12.429], [-9.289, 5.264, 12.428], [-10.863, 2.66, 12.444], [-0.117, -0.018, 12.936], [-4.356, 2.567, 13.469], [-9.074, 2.238, 14.531], [-7.616, 4.843, 14.866], [-1.726, 3.78, 14.964], [-4.55, 5.169, 14.933], [-1.83, 1.157, 15.022], [-10.595, 5.008, 15.03], [-6.526, 2.186, 15.517], [-11.552, 2.379, 16.062], [-4.104, 2.39, 16.662], [-5.91, 5.021, 17.307], [-2.865, 5.041, 17.383], [-9.018, 3.683, 17.334], [-8.995, 1.002, 17.32], [-12.083, 5.046, 17.339], [-1.613, 2.38, 17.912], [-6.561, 2.357, 18.516], [-11.46, 2.369, 19.124], [-0.957, 5.032, 19.682], [-10.214, 5.033, 19.72], [-4.105, 3.671, 19.693], [-4.129, 1.027, 19.705], [-7.22, 5.026, 19.72], [-8.999, 2.368, 20.345], [-1.603, 2.357, 20.878], [-6.636, 2.296, 21.539]]}, "structure_relaxed_in_r2scan": {"lattice_angstrom": [[0.0, 5.327, 0.0], [-12.303, 0.0, 0.0], [3.741, -0.889, 36.862]], "species": ["Nb", "Nb", "Nb", "Pb", "Nb", "Nb", "Pb", "Nb", "Pb", "Nb", "Nb", "Nb", "Nb", "Si", "Nb", "C", "C", "C", "C", "C", "C", "C", "C", "Si", "Si", "Si", "Si", "Si", "Si", "Si", "Si", "C", "C", "C", "C", "C", "C", "C", "C", "Si", "Si", "Si", "Si", "Si", "Si", "Si", "Si", "C", "C", "C", "C", "C", "C", "C", "C", "Si", "Si", "Si", "Si", "Si", "Si", "Si", "Si", "C", "C", "C", "C", "C", "C", "C", "C", "Si", "Si", "Si", "Si", "Si", "Si", "Si", "Si", "C", "C", "C", "C", "C", "C", "C", "C", "Si", "Si", "Si", "Si", "Si", "Si", "Si", "Si", "C", "C", "C", "C", "C", "C", "C", "C", "Si", "Si", "Si", "Si", "Si", "Si", "Si", "Si", "C", "C", "C", "C", "C", "C", "C", "C", "Si", "Si", "Si", "Si", "Si", "Si", "Si", "Si", "C", "C", "C", "C", "C", "C", "C", "C", "Si", "Si", "Si", "Si", "Si", "Si", "Si", "Si", "C", "C", "C", "C", "C", "C", "C", "C", "Si", "Si", "Si", "Si", "Si", "Si", "Si", "Si", "Nb", "Nb", "Nb", "Nb", "Nb", "Nb", "Pb", "Pb", "Nb", "Pb", "Nb", "Nb", "Nb", "Nb", "Nb", "Pb", "Nb", "Nb", "Pb", "Nb", "Nb", "Nb", "Nb", "Pb", "Nb", "Nb", "Pb", "Nb", "Nb", "Nb", "Nb", "Pb", "Nb"], "cartesian_positions_angstrom": [[-6.255, 0.464, -14.886], [-2.937, 1.96, -14.858], [-3.013, 4.565, -14.824], [-9.232, 0.458, -14.848], [-12.256, 0.607, -14.683], [-7.912, 3.102, -14.462], [-0.555, 3.3, -13.594], [-5.545, 3.294, -13.116], [-4.437, 0.684, -12.726], [-10.41, 1.948, -12.578], [-10.411, 4.55, -12.35], [-7.552, 0.512, -12.226], [-1.387, 0.675, -12.146], [-8.039, 3.194, -12.039], [-2.992, 3.501, -12.021], [-12.242, 5.339, -10.49], [-10.748, 2.726, -10.44], [-4.609, 2.704, -10.431], [-1.583, 2.568, -10.421], [-3.021, 5.274, -10.4], [-9.205, 0.04, -10.396], [-6.205, 0.046, -10.344], [-7.709, 2.68, -10.265], [-12.28, 1.799, -9.841], [-4.663, 4.459, -9.806], [-1.469, 4.369, -9.818], [-6.122, 1.812, -9.782], [-3.1, 1.73, -9.767], [-10.747, 4.468, -9.737], [-9.256, 1.803, -9.73], [-7.684, 4.479, -9.685], [-12.3, 1.776, -7.911], [-4.612, 4.456, -7.889], [-1.519, 4.427, -7.906], [-3.091, 1.763, -7.876], [-6.146, 1.802, -7.868], [-10.764, 4.446, -7.863], [-9.243, 1.783, -7.844], [-7.696, 4.454, -7.816], [-1.534, 0.886, -7.277], [-3.077, 3.553, -7.275], [-12.302, 3.542, -7.254], [-10.775, 0.895, -7.238], [-6.142, 3.566, -7.234], [-4.625, 0.894, -7.241], [-7.686, 0.912, -7.232], [-9.23, 3.559, -7.22], [-12.303, 3.547, -5.353], [-1.536, 0.884, -5.366], [-9.23, 3.555, -5.332], [-10.771, 0.887, -5.343], [-6.146, 3.558, -5.339], [-7.689, 0.9, -5.338], [-3.074, 3.552, -5.364], [-4.616, 0.889, -5.344], [-10.769, 4.44, -4.724], [-12.307, 1.774, -4.729], [-7.687, 4.447, -4.725], [-9.231, 1.778, -4.722], [-4.61, 4.443, -4.728], [-6.149, 1.782, -4.723], [-1.539, 4.439, -4.736], [-3.075, 1.776, -4.736], [-10.765, 4.44, -2.836], [-12.303, 1.776, -2.836], [-7.69, 4.44, -2.836], [-9.227, 1.776, -2.836], [-4.614, 4.44, -2.836], [-6.152, 1.776, -2.836], [-1.538, 4.44, -2.836], [-3.076, 1.776, -2.836], [-9.227, 5.327, -2.205], [-10.765, 2.664, -2.205], [-6.152, 5.327, -2.205], [-7.69, 2.664, -2.205], [-3.076, 5.327, -2.205], [-4.614, 2.664, -2.205], [0.0, 0.0, -2.205], [-1.538, 2.664, -2.205], [-9.227, 5.327, -0.312], [-10.765, 2.664, -0.312], [-6.152, 5.327, -0.312], [-7.69, 2.664, -0.312], [-3.076, 5.327, -0.312], [-4.614, 2.664, -0.312], [0.0, 0.0, -0.312], [-1.538, 2.664, -0.312], [-10.765, 4.44, 0.312], [-12.303, 1.776, 0.312], [-7.69, 4.44, 0.312], [-9.227, 1.776, 0.312], [-4.614, 4.44, 0.312], [-6.152, 1.776, 0.312], [-1.538, 4.44, 0.312], [-3.076, 1.776, 0.312], [-10.765, 4.44, 2.199], [-12.303, 1.776, 2.199], [-7.69, 4.44, 2.199], [-9.227, 1.776, 2.199], [-4.614, 4.44, 2.199], [-6.152, 1.776, 2.199], [-1.538, 4.44, 2.199], [-3.076, 1.776, 2.199], [-12.303, 3.552, 2.83], [-1.538, 0.888, 2.83], [-9.227, 3.552, 2.83], [-10.765, 0.888, 2.83], [-6.152, 3.552, 2.83], [-7.69, 0.888, 2.83], [-3.076, 3.552, 2.83], [-4.614, 0.888, 2.83], [-12.302, 3.554, 4.724], [-1.538, 0.887, 4.724], [-9.222, 3.549, 4.73], [-10.764, 0.888, 4.728], [-6.152, 3.552, 4.731], [-7.689, 0.886, 4.729], [-3.079, 3.551, 4.724], [-4.614, 0.89, 4.727], [-10.758, 4.438, 5.344], [-12.304, 1.779, 5.341], [-7.688, 4.441, 5.358], [-9.224, 1.773, 5.352], [-4.616, 4.443, 5.348], [-6.153, 1.776, 5.352], [-1.542, 4.437, 5.342], [-3.075, 1.775, 5.346], [-1.544, 4.434, 7.232], [-12.301, 1.778, 7.23], [-3.075, 1.775, 7.239], [-4.617, 4.443, 7.238], [-10.754, 4.438, 7.234], [-6.158, 1.779, 7.245], [-9.223, 1.77, 7.25], [-7.688, 4.445, 7.262], [-12.3, 5.321, 7.836], [-1.539, 2.66, 7.865], [-10.76, 2.661, 7.855], [-3.082, 5.326, 7.862], [-4.616, 2.668, 7.864], [-7.691, 2.668, 7.885], [-9.228, 5.328, 7.894], [-6.144, 0.007, 7.886], [0.004, 5.31, 9.703], [-4.614, 2.668, 9.74], [-1.538, 2.647, 9.772], [-3.086, 5.318, 9.758], [-10.758, 2.651, 9.754], [-7.691, 2.675, 9.778], [-6.138, 0.016, 9.788], [-9.235, 0.001, 9.812], [-12.282, 1.736, 10.35], [-1.529, 4.45, 10.351], [-10.798, 4.415, 10.389], [-3.12, 1.763, 10.397], [-6.127, 1.809, 10.404], [-7.668, 4.454, 10.422], [-4.61, 4.406, 10.437], [-9.226, 1.792, 10.452], [-1.527, 2.64, 12.267], [-6.097, 0.112, 12.41], [-3.057, 5.276, 12.396], [-7.554, 2.706, 12.435], [-9.296, 5.284, 12.421], [-10.906, 2.66, 12.53], [-0.1, 0.002, 12.934], [-4.308, 2.543, 13.531], [-9.102, 2.198, 14.542], [-7.64, 4.799, 14.877], [-1.666, 3.767, 14.9], [-4.601, 5.159, 14.886], [-1.906, 1.14, 14.968], [-10.583, 4.902, 15.02], [-6.527, 2.132, 15.461], [-11.574, 2.29, 16.074], [-4.14, 2.364, 16.632], [-5.907, 4.976, 17.291], [-2.898, 4.998, 17.338], [-9.075, 3.636, 17.317], [-9.0, 0.951, 17.272], [-12.13, 4.973, 17.28], [-1.643, 2.318, 17.844], [-6.592, 2.329, 18.464], [-11.552, 2.334, 19.096], [-1.024, 4.962, 19.649], [-10.294, 4.992, 19.671], [-4.142, 3.664, 19.649], [-4.199, 0.995, 19.663], [-7.308, 5.002, 19.659], [-9.05, 2.318, 20.24], [-1.677, 2.279, 20.797], [-6.714, 2.266, 21.471]]}}], "run_times": ["structure search with the learned potential PET-MAD (192 atoms): 642 s on 16 vCPUs (Intel Xeon).", "r²SCAN relaxation in our DFT code (192 atoms): 441 s on 16 vCPUs (AMD EPYC).", "r²SCAN single point in our DFT code (192 atoms): 469 s on 16 vCPUs (AMD EPYC)."]}